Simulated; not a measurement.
{"formula": "LiAg3Pt2O6", "space_group": "C2/m", "property": "orbital make-up of the electronic states", "method": {"name": "r²SCAN, with Löwdin's projections of the states", "program": "our DFT code", "known_error": "In our tests on 61 crystals, our DFT code and VASP agreed within 0.05 eV on a centre and 1 point on a share nine times in ten, but another choice of orbitals often changes a share by 10 to 60% of itself, and typically moves a centre by 0.1 eV, or by 0.3 for an early metal's d and 0.7 for a metal's p."}, "notes": ["Our DFT code projects the states on free atoms' orbitals, made orthogonal by Löwdin's method, and our own script averages over energy, so counts and shares are approximate.", "A shell's centre is the mean energy of the middle 80% of its filled states, over all its element's atoms, and its marks are the means around their 10% and 90% points. Its count includes its share of the bonds, so a formally empty shell has one too.", "What a shell has below the lowest energy that is counted, as in the 2s bands of N, O and F, is left out, so its count can be short.", "Energies are from the valence-band top, and states are counted down to −12 eV. A shell may have gaps between its marks, so its centre is a mean and needn't be a level. Weight in a distant band can pull a mark far out, and the centre too.", "The shares of the highest filled and the lowest empty state are means over any states that are degenerate with them. Those within 0.3 eV can differ, since a flatter band nearby can outweigh that state.", "These states are calculated without spin–orbit coupling, which would split Pt 5d.", "The remaining notes are on the crystal's structure and ground state.", "r²SCAN puts Cu's and Ag's filled d levels too high, so such a compound's gap is typically 0.8 to 1.5 eV too narrow, and can close."], "caution": "Some of these results are doubtful; see the notes after them.", "structure": {"cell": {"a": 5.292, "b": 9.168, "c": 6.472, "beta": 105.98}, "sites": [["Li", "2a", 0, 0, 0], ["Ag", "2d", 0, 0.5, 0.5], ["Ag", "4h", 0, 0.1719, 0.5], ["Pt", "4g", 0, 0.3333, 0], ["O", "4i", 0.3971, 0, 0.1638], ["O", "8j", 0.1157, 0.1707, 0.8362]], "relaxed_in": "r²SCAN", "starting_structure": "a calculated one, made by putting other elements into a structure from the Materials Project or the Crystallography Open Database and relaxing it with the learned potential PET-OMat"}, "values": {"filled_shells": {"Ag 4d": {"electrons_per_atom": 9.7, "centre_eV": -3.37, "lower_mark_eV": -4.9, "upper_mark_eV": -1.8}, "Pt 5d": {"electrons_per_atom": 7.6, "centre_eV": -3.74, "lower_mark_eV": -7.1, "upper_mark_eV": -0.6}, "O 2p": {"electrons_per_atom": 5.0, "centre_eV": -4.01, "lower_mark_eV": -6.9, "upper_mark_eV": -0.8}}, "shares_within_0.3_eV_of_the_valence_band_top_percent": {"O 2p": 40, "Pt 5d": 26, "Ag 4d": 26, "the rest": 8}, "shares_within_0.3_eV_of_the_conduction_band_bottom_percent": {"Pt 5d": 38, "O 2p": 17, "Ag 4d": 5, "the rest": 40}, "shares_of_the_highest_filled_state_percent": {"O 2p": 39, "Pt 5d": 29, "Ag 4d": 25, "the rest": 6}, "shares_of_the_lowest_empty_state_percent": {"Pt 5d": 39, "O 2p": 12, "Ag 4d": 4, "the rest": 44}}, "ground_state": {"method": "r²SCAN", "program": "our DFT code", "energy_above_hull_meV_per_atom": 0, "magnetic_order": "none"}, "notes_on_the_results": {"notes": ["The rest of the states lies in shells that aren't named, such as most elements' outer s, or in no orbital, as between the atoms. At the conduction-band bottom it is so large that the named shells are a poor description. Most metals' empty p shells aren't projected on, so their neighbours' counts and shares take in part of that weight."]}, "run_times": {"this_property": ["Our DFT code, r²SCAN single point with density of states (12 atoms, 144 k-points, 1,521-point k-mesh for the density of states): 33 s on 16 vCPUs (Intel Xeon)."]}}